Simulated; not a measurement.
{"formula": "YFe3Ge2", "space_group": "P6_3/mmc", "property": "relaxed structure and formation energy", "method": {"name": "r²SCAN", "program": "dft", "known_error": "On magnetic metals in our tests, it missed measured formation enthalpies by 0.08 eV per atom and volumes by 2% on average. Its competing phases and elements may have used any of our builds. Put on one zero, their energies agreed within 0.13 meV per atom in nine of ten, but about one magnetic run in fifty ended in another state."}, "notes": ["A learned potential took the relaxation's first steps, and DFT finished it. No distortion of lower symmetry was looked for, except any that an order of spins or orbitals brings, so the crystal may be unstable against one.", "The hull is built from a list of measured and predicted phases of these elements, in the same method. Most of those were relaxed by a learned potential and then loosely by DFT, which in a few left the potential's cell as it was.", "In our tests the cohesive energies of 22 transition metals missed by 0.4 eV per atom on average, and a compound carries its elements' errors in proportion.", "The states at the Fermi level are averaged over about 0.1 eV.", "A label such as Fe1 counts that element's sites, in the structure's order.", "The formation energy is relative to hcp Y (ferromagnetic in r²SCAN, unlike the real metal; the moments lower that metal by about 40 meV per Y atom), ferromagnetic bcc Fe and diamond Ge.", "Our list of phases has no other structure of this formula, so none was compared.", "r²SCAN puts the magnetic metals Cr, Fe and Co too low in energy beside many of their compounds, so one that has been made can seem unstable, most of all where that element is among its competing phases. In our tests, the formation energies of CoSb, Co₂P, Zr₂Co, HfCo₂, FeGe, FeSi and Cr₃Si lay about 0.1 to 0.2 eV per atom above measured ones, but those of Pt's alloys with Cr or Fe (CrPt₃, FePt, FePt₃ and Fe₃Pt) lay about as far below.", "r²SCAN can give a metal moments that are too large, or that the real one lacks, and can choose the wrong order."], "caution": "Some of these results are doubtful; see the notes after them.", "values": {"formation_energy_eV_per_atom": -0.379, "energy_above_hull_meV_per_atom": 17, "cohesive_energy_eV_per_atom": 4.69, "band_gap_eV": 0.0, "states_at_fermi_level_per_eV_per_atom": 0.56, "unenhanced_sommerfeld_coefficient_mJ_per_K2_per_mol_of_atoms": 1.33, "density_g_per_cm3": 6.97, "volume_Å3_per_atom": 15.95, "magnetic_order": "antiferromagnetic", "kind_of_order_is_decided_in_this_method": false, "net_moment_μB_per_formula_unit": 0.0, "dimensions_of_bonding": 3, "is_polar": false, "nearest_neighbours_Å": {"Fe–Ge": 2.41, "Fe–Fe": 2.5, "Y–Ge": 2.98}, "neighbours": {"Y": "6 Ge at 2.98 Å and 8 Fe (6 at 3.40 and 2 at 3.41 Å)", "Fe1": "6 Fe at 2.50 Å and 6 Ge at 2.79 Å", "Fe2": "4 Ge (3 at 2.41 and 1 at 2.48 Å), 3 Fe at 2.50 Å and 3 Y at 3.40 Å [3 more Fe at 2.98 Å]", "Ge": "7 Fe (3 at 2.41, 1 at 2.48 and 3 at 2.79 Å) and 3 Y at 2.98 Å"}, "shortest_distances_of_other_pairs_Å": {"Ge–Ge": 3.72}, "lowest_mixture_of_other_formulas": [{"formula": "YFe2Ge2", "space_group": "I4/mmm", "share_of_atoms": 0.714, "formation_energy_eV_per_atom": -0.473, "structure_is_from": "the Materials Project"}, {"formula": "Fe9Ge", "space_group": "C2/m", "share_of_atoms": 0.238, "formation_energy_eV_per_atom": -0.05, "structure_is_by_analogy": true}, {"formula": "YGe", "space_group": "Cmcm", "share_of_atoms": 0.048, "formation_energy_eV_per_atom": -0.977, "structure_is_from": "the Materials Project"}], "energy_above_that_mixture_meV_per_atom": 17}, "structure": {"cell": {"a": 4.027, "c": 13.624}, "sites": [["Y", "2b", 0, 0, 0.25], ["Fe", "2a", 0, 0, 0], ["Fe", "4f", "1/3", "2/3", 0.0684], ["Ge", "4f", "1/3", "2/3", 0.6136]], "relaxed_in": "r²SCAN", "before_relaxation": {"source": "a calculated one from the Open Quantum Materials Database", "space_group": "P6_3/mmc", "cell": {"a": 4.025, "c": 13.326}, "sites": [["Y", "2b", 0, 0, 0.25], ["Fe", "2a", 0, 0, 0], ["Fe", "4f", "1/3", "2/3", 0.0665], ["Ge", "4f", "1/3", "2/3", 0.6141]]}}, "notes_on_the_results": {"notes": ["The relaxed crystal is itself among the listed phases, one from OQMD.", "The magnetic order is undecided, since the lowest states are too close to rank with confidence."]}, "run_times": {"relaxation_and_ground_state": ["The learned potential PET-OMat, first guess at the structure, which DFT may not use (12 atoms): 7 s on 4 vCPUs (AMD EPYC).", "r²SCAN single point, 10 runs (12 atoms): from 10 s (72 k-points, spin-polarised) to 29 s (300 k-points, spin-polarised, light settings) on 4 vCPUs (AMD EPYC), summing to 3.3 min.", "r²SCAN single point, 21 runs (spin-polarised): from 7 s (12 atoms, 300 k-points, light settings) to 1.8 min (24 atoms, 288 k-points) on 16 vCPUs, summing to 8.7 min.", "r²SCAN relaxation, 5 runs (spin-polarised): from 13 s (12 atoms, 243 k-points, 6 steps) to 85 s (48 atoms, 48 k-points, 6 steps) on 16 vCPUs (AMD EPYC), summing to 4.2 min.", "r²SCAN single point (12 atoms, 300 k-points, spin-polarised, light settings): 15 s on 16 vCPUs (AMD EPYC).", "r²SCAN single point with band energies (12 atoms, 576 k-points, bands at 155 k-points, spin-polarised): 29 s on 16 vCPUs (AMD EPYC).", "Together these used 3.9 vCPU-hours."]}}